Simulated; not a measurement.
{"formula": "Mg2In5", "space_group": "C2/c", "property": "relaxed structure and formation energy", "method": {"name": "r²SCAN", "program": "dft", "known_error": "On alloys and other crystals with few anions or none in our tests, it missed measured formation enthalpies by 0.05 eV per atom and volumes by 1.5% on average. Its competing phases and elements may have used any of our builds. Put on one zero, their energies agreed within 0.13 meV per atom in nine of ten, but about one magnetic run in fifty ended in another state."}, "notes": ["A learned potential took the relaxation's first steps, and DFT finished it. No distortion of lower symmetry was looked for, except any that an order of spins or orbitals brings, so the crystal may be unstable against one.", "The hull is built from a list of measured and predicted phases of these elements, in the same method. Most of those were relaxed by a learned potential and then loosely by DFT, which in a few left the potential's cell as it was.", "The states at the Fermi level are averaged over about 0.1 eV.", "A label such as In1 counts that element's sites, in the structure's order.", "The formation energy is relative to hcp Mg and tetragonal In."], "values": {"formation_energy_eV_per_atom": -0.049, "energy_above_hull_meV_per_atom": 47, "cohesive_energy_eV_per_atom": 2.25, "band_gap_eV": 0.0, "states_at_fermi_level_per_eV_per_atom": 0.45, "unenhanced_sommerfeld_coefficient_mJ_per_K2_per_mol_of_atoms": 1.06, "density_g_per_cm3": 6.04, "volume_Å3_per_atom": 24.47, "magnetic_order": "none", "dimensions_of_bonding": 3, "is_polar": false, "nearest_neighbours_Å": {"Mg–In": 3.12, "In–In": 3.16}, "neighbours": {"Mg": "10 In at 3.12 to 3.32 Å and 2 Mg at 3.31 and 3.35 Å [anticuboctahedron]", "In1": "6 Mg (4 at 3.17 and 2 at 3.32 Å) and 6 In (2 at 3.19, 2 at 3.20 and 2 at 3.42 Å) [anticuboctahedron]", "In2": "4 Mg at 3.12 to 3.23 Å and 8 In at 3.19 to 3.70 Å [anticuboctahedron]", "In3": "9 In at 3.16 to 3.42 Å and 3 Mg (1 at 3.22, 1 at 3.29 and 1 at 3.31 Å) [anticuboctahedron]"}, "lowest_mixture_of_other_formulas": [{"formula": "Mg3In4", "space_group": "Cmmm", "share_of_atoms": 0.667, "formation_energy_eV_per_atom": -0.123, "structure_is_by_analogy": true}, {"formula": "In", "space_group": "Cmce", "share_of_atoms": 0.333, "formation_energy_eV_per_atom": -0.019, "lies_below_the_elements_reference": true, "structure_is_by_analogy": true}], "energy_above_that_mixture_meV_per_atom": 39}, "structure": {"cell": {"a": 15.055, "b": 5.548, "c": 8.227, "beta": 94.41}, "sites": [["Mg", "8f", 0.0738, 0.1677, 0.1075], ["In", "4e", 0, 0.6835, 0.25], ["In", "8f", 0.1311, 0.3317, 0.4631], ["In", "8f", 0.2178, 0.1472, 0.8259]], "relaxed_in": "r²SCAN", "before_relaxation": {"source": "a calculated one from the Alexandria database", "space_group": "C2/c", "cell": {"a": 15.386, "b": 5.636, "c": 8.165, "beta": 94.47}, "sites": [["Mg", "8f", 0.0721, 0.1683, 0.1055], ["In", "4e", 0, 0.6824, 0.25], ["In", "8f", 0.1332, 0.3344, 0.4607], ["In", "8f", 0.2165, 0.1509, 0.823]]}}, "notes_on_the_results": {"notes": ["The crystal lies 47 meV per atom above another structure of this formula, one built by analogy with a form of Ti₂In₅, in space group P4/mbm. That structure has a formation energy of −0.096 eV per atom and 24.4 Å³ per atom, and is listed with 14 atoms in its primitive cell. On its own mesh of k-points, that structure's gap is zero in r²SCAN.", "The relaxed crystal is itself among the listed phases, one from Alexandria.", "No moments survive from a start with parallel spins."]}, "run_times": {"relaxation_and_ground_state": ["The learned potential PET-MAD, first guess at the structure, which DFT may not use (14 atoms): 16 s on 4 vCPUs (AMD EPYC).", "r²SCAN single point (14 atoms, 30 k-points, spin-polarised): 13 s on 4 vCPUs (AMD EPYC).", "r²SCAN single point, 3 runs (14 atoms): from 4 s (120 k-points, light settings) to 19 s (288 k-points) on 16 vCPUs, summing to 30 s.", "r²SCAN relaxation, 2 runs (14 atoms): 11 s (120 k-points, 8 steps) and 27 s (288 k-points, 9 steps) on 16 vCPUs (AMD EPYC).", "r²SCAN single point with band energies (14 atoms, 162 k-points, bands at 197 k-points): 24 s on 16 vCPUs (Intel Xeon).", "Together these used 26 vCPU-minutes."]}}